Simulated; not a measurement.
{"property": "core-level binding energies and their shifts (XPS)", "surface": "hydroxylated monoclinic HfO₂(-111), with 2.3 terminal OH and 2.3 bridging OH per nm²", "species": "thiophene (thiophene), adsorbed whole. Its S is bonded to 1 Hf of the surface.", "structure_from": "r²SCAN+rVV10 in our DFT code relaxed it, after a search with a learned potential. It's the lowest structure found in which the adsorbate stays whole, and its reactions, which may lead lower, weren't searched for. In that functional it lies at -0.87 eV from the clean slab and the free adsorbate.", "series": ["Core levels after adsorption of aromatic rings on hydroxylated monoclinic HfO₂(-111), with 2.3 terminal OH and 2.3 bridging OH per nm², changing the ring", "Core levels after adsorption of thiophene on hydroxylated crystalline oxides, changing the oxide", "Core levels after adsorption of thiophene on the metals, nitrides and oxides that meet in selective deposition, changing the surface", "Core levels after adsorption of thiophene on monoclinic HfO₂(-111), changing how the surface is ended"], "slab": "The slab was cut from the bulk crystal, with 3 trilayers, of which the lowest is held. Water was split on it, at places that were sought with the learned potential PET-MAD and ranked in r²SCAN+rVV10. Its back has the same ending, which is held too. Here its cell has 16 H, 78 O, 36 Hf, 4 C and S in all, on 1.31 nm², which makes 0.76 of the added species per nm². A terminal OH can lean over to bridge two Hf at almost no change of energy, so an adsorbate can move it. On the like face of ZrO₂ every OH is bridging.", "definition": "A binding energy is the energy that takes one electron out of that atom's core shell, with the other electrons relaxed and the nuclei held, as in the main line of an X-ray photoelectron spectrum (XPS). It counts from the clean face's vacuum level, with the substrate's own lines held where they are on the clean face, as spectra are aligned in practice. A measured spectrum counts from the sample's Fermi level, and so lies several eV lower, so it's the distances between the lines here, the substrate's included, that compare with one. A shift is this line less the other, so that a positive one is a higher binding energy. Its initial-state part is the change in the depth of the shell's Kohn–Sham level without a hole, and its final-state part is the rest, which is negative where the hole is better screened. Satellites, multiplets and vibrations are left out.", "method": "Plane-wave PAW DFT in VASP 6.6.1, in r²SCAN, HSE06 and PBEsol, all on that one structure, with a cutoff of 450 eV, real-space projectors, Gaussian smearing of 0.05 eV, the Γ point, and the Coulomb kernel cut off across the vacuum. The PAW files are H, O, Hf_sv_GW, C and S_GW. Each energy is the difference of two self-consistent total energies, with and without the hole (ΔSCF). The hole is spherical and has no spin, and the rest of the core is frozen. The runs have no spin. The electron leaves the slab. Our own classical correction turns the thin slab, with a hole in every cell, into a thick solid with one hole. It treats the hole as a charge in a layered dielectric (after Komsa and Pasquarello, Phys. Rev. Lett. 110, 095505, 2013), whose permittivity is the slab's own answer to a field in r²SCAN. With a hole the bands' fillings are held, with few or no empty bands, so VASP's warnings of too few bands and of their order are expected. The energy is minimised until a step gains under 3 meV, or for at most 16 steps (twice, if those still gain over 30), in PBEsol from the ground state's orbitals, and then in each other functional from the last one's. That aims at the state which grows out of the ground state, though where the hole pulls an empty level down, electrons can drift into it. Charges are Bader's, from critic2, and count the hole's own. They're only a rough guide to a shift, since a hole makes its atom's basin swell, and the border between two atoms of one element moves easily. So a species' gain of Bader electrons overstates what the hole draws from the slab, most of all where its atom is bonded to the surface. A bond here is a distance within about 0.4 Å of the sum of two covalent radii.", "scale": "The calculation gives only differences, so each functional is made to match one measured line of each element, which no shift depends on: S 2p3/2 at 170.2 eV in H2S gas (as given by Jolly, 1980); C 1s at 290.84 eV in CH4 gas (as given by Wang and Chong, 2025); Hf 4f7/2 at 14.2 eV from the Fermi level in hafnium (as given by the X-Ray Data Booklet), with HSE06 made to match r²SCAN on HfCl4 gas instead; O 1s at 539.9 eV in H2O gas (as given by Ozaki et al., 2016). ", "known_errors": "Our lab check was on OH, water and small molecules on oxides, half of them on TiO₂. r²SCAN missed 14 measured shifts between two lines of one element in one sample by 0.30 eV on average, or 11% of their mean size (HSE06 by 0.31 eV and PBEsol by 0.29 eV), and by 1.1 at most, and had the right sign in 14 of the 14 of 0.2 eV or more. It missed 4 distances between lines of unlike elements by 0.34 eV on average, or 0.16% (HSE06 by 0.26 eV and PBEsol by 0.53 eV), and by 0.5 at most. That met our own marks. It had no case like this one, with such a species on this sort of substrate, so these values' errors may be larger. A transition metal's own line in a compound is less sure: r²SCAN missed 6 measured shifts of Ti, Cr, Fe and Co between gases by 0.45 eV on average, or 18% (HSE06 by 0.30 eV). The scale of Hf is set in a metallic crystal, and carries over to other materials less well. On such scales r²SCAN's binding energies of gases were off from measurements by -0.1 to +0.1 eV for Sn, -1.2 to -0.3 eV for Ti, -1.1 to -0.3 eV for Cr, +0.3 to +0.4 eV for Fe and +0.2 to +0.9 eV for Co (at most 0.3%), and no other element was tested. A distance between such a line and another element's has that error too, and shifts between like compounds should be surer. On the molecules by which we chose the PAW files, r²SCAN's shifts differed on average from those of all-electron PySCF, whose whole core relaxes, by 0.29 eV for S (6%; 6 molecules; 0.05 eV in the final-state part alone), 0.05 eV for C (1%; 10 molecules; 0.03 eV in the final-state part alone), 0.04 eV for Hf (2%; 3 molecules; 0.25 eV in the final-state part alone) and 0.03 eV for O (2%; 8 molecules; 0.05 eV in the final-state part alone). In tests on a few insulators and semiconductors, a line moved by 0.03 eV on average and 0.16 at most with the holes twice as far apart, at the same coverage (21 holes, in PBEsol); by 0.03 eV on average and 0.10 at most with a thicker slab (9 holes, in PBEsol); by 0.01 eV on average and 0.08 at most with a finer k-mesh (15 holes, in PBEsol); by 0.03 eV on average and 0.13 at most with a cutoff of 600 eV and exact projectors (9 holes, in r²SCAN). Between our thin slabs of one compound, the distance of the substrate's own lines from each other varies by up to about 0.4 eV (0.7 in SrTiO₃). No shift of a surface species from a free molecule was checked against measurements, and such a one also has the error of the face's vacuum level. The lines are for this coverage, and include the field of the species in the other cells. In three PBEsol tests outside metals, a quarter of the coverage moved a line by 0.14 to 0.37 eV, or 14 to 27% of the species' change to the vacuum level. A line also depends on its structure: bonds 0.02 Å shorter moved one molecule's Hf 4f by 0.22 eV.", "substrate": {"about": "Its own lines are of a hole on one atom near the clean slab's middle, which is only 5 Å under its outermost atoms, moved by their initial-state shifts to the mean of that element's atoms there.", "binding_energy_eV": {"Hf 4f7/2": {"r²SCAN": 21.33, "HSE06": 21.31, "PBEsol": 20.97}, "O 1s": {"r²SCAN": 535.2, "HSE06": 535.2, "PBEsol": 535.35}}, "standard_deviation_of_those_atoms'_levels_in_r²SCAN_eV": {"Hf": 0.05, "O": 0.21}, "electronic_permittivity_in_the_slab's_middle_in_r²SCAN": 4.5, "change_of_the_vacuum_level_from_the_clean_face's_in_r²SCAN_eV": -0.25}, "lines": [{"line": "S 2p3/2", "atom": "S1", "which_is": "S in thiophene, bonded to 2 C, and to Hf of the surface", "atoms_like_it_with_itself": 1, "bond_lengths_ang": {"C": [1.72, 1.72], "surface Hf": [2.92]}, "height_over_the_clean_face's_outermost_heavy_atom_ang": 1.2, "binding_energy_eV": {"r²SCAN": 169.4, "HSE06": 169.45, "PBEsol": 169.38}, "shifts": [{"from": "free thiophene's S bonded to 2 C", "eV": {"r²SCAN": -0.44, "HSE06": -0.41, "PBEsol": -0.52}, "initial-state_part_in_r²SCAN_eV": 0.83, "final-state_part_in_r²SCAN_eV": -1.27}], "in_r²SCAN": {"bader_charge_without_and_with_the_hole_e": [0.15, -0.03], "species'_gain_of_bader_electrons_with_the_hole": 0.15, "correction_for_the_hole's_images_already_included_eV": 2.74}}, {"line": "C 1s", "atom": "C2", "which_is": "C in thiophene, bonded to H, C and S", "atoms_like_it_with_itself": 2, "bond_lengths_ang": {"H": [1.08], "C": [1.36], "S": [1.72]}, "height_over_the_clean_face's_outermost_heavy_atom_ang": 1.5, "binding_energy_eV": {"r²SCAN": 290.06, "HSE06": 290.15, "PBEsol": 290.09}, "shifts": [{"from": "free thiophene's C bonded to H, C and S", "eV": {"r²SCAN": -0.65, "HSE06": -0.63, "PBEsol": -0.73}, "initial-state_part_in_r²SCAN_eV": 0.57, "final-state_part_in_r²SCAN_eV": -1.22}], "in_r²SCAN": {"bader_charge_without_and_with_the_hole_e": [-0.23, -1.26], "species'_gain_of_bader_electrons_with_the_hole": 0.13, "correction_for_the_hole's_images_already_included_eV": 2.76}}, {"line": "C 1s", "atom": "C3", "which_is": "C in thiophene, bonded to H and 2 C", "atoms_like_it_with_itself": 2, "bond_lengths_ang": {"H": [1.08], "C": [1.36, 1.42]}, "height_over_the_clean_face's_outermost_heavy_atom_ang": 1.9, "binding_energy_eV": {"r²SCAN": 289.95, "HSE06": 290.02, "PBEsol": 289.94}, "shifts": [{"from": "free thiophene's C bonded to H and 2 C", "eV": {"r²SCAN": -0.5, "HSE06": -0.47, "PBEsol": -0.57}, "initial-state_part_in_r²SCAN_eV": 0.66, "final-state_part_in_r²SCAN_eV": -1.16}], "in_r²SCAN": {"bader_charge_without_and_with_the_hole_e": [0.01, -1.2], "species'_gain_of_bader_electrons_with_the_hole": 0.12, "range_of_the_like_atoms'_initial-state_shifts_from_this_one_eV": [0.0, 0.06], "correction_for_the_hole's_images_already_included_eV": 2.8}}, {"line": "Hf 4f7/2", "atom": "Hf4", "which_is": "surface Hf bonded to 6 O, and to S of the species", "atoms_like_it_with_itself": 1, "bond_lengths_ang": {"O": [2.03, 2.06, 2.14, 2.16, 2.18, 2.22], "species S": [2.92]}, "height_over_the_clean_face's_outermost_heavy_atom_ang": -1.6, "binding_energy_eV": {"r²SCAN": 21.53, "HSE06": 21.54, "PBEsol": 21.17}, "shifts": [{"from": "the substrate's own line", "eV": {"r²SCAN": 0.2, "HSE06": 0.23, "PBEsol": 0.19}, "initial-state_part_in_r²SCAN_eV": 0.18, "final-state_part_in_r²SCAN_eV": 0.02}], "in_r²SCAN": {"bader_charge_without_and_with_the_hole_e": [2.64, 2.75], "correction_for_the_hole's_images_already_included_eV": 2.35}}], "agreement_of_the_functionals": {"shifts_whose_sign_they_agree_on": 4, "shifts_whose_sign_they_disagree_on": 0, "their_mean_span": "0.08 eV, or 18% of the shifts' mean size"}, "clean_face's_top_atoms'_binding_energies_in_r²SCAN_eV": ["Hf bonded to 7 O, 1.9 Å deep: 21.28", "Hf bonded to 7 O, 2.2 Å deep: 21.59", "Hf bonded to 6 O, 1.9 Å deep: 21.52"], "structure": {"about": "In Å, with z along the outward normal. The atoms with lines are numbered, and the rest of the species and the slab's nearest atoms follow.", "cell_ang": [[11.87, 0.0, 0.0], [-4.945, 11.033, 0.0], [0.0, 0.0, 23.0]], "atoms": ["S1 0.00 0.00 0.00", "C2 -1.53 0.74 0.27", "C3 -1.38 2.03 0.66", "Hf4 0.59 -0.03 -2.86", "C -0.02 2.44 0.72", "C 0.85 1.45 0.37", "H -2.22 2.68 0.89", "H 0.31 3.43 1.00", "H 1.93 1.49 0.26", "H -2.44 0.16 0.12", "O 1.58 -0.96 -4.36", "O 1.86 1.56 -3.16", "O -1.20 0.01 -4.03", "O 2.34 -0.81 -1.87", "O -0.34 -1.98 -2.59", "O -0.49 1.87 -2.47", "O 3.64 1.51 -1.20", "H 2.87 -0.07 -1.47", "H -2.80 3.64 -1.48", "H -1.85 -2.28 -0.74", "O -2.67 -2.15 -1.22", "H 4.49 1.45 -0.75", "H -1.22 5.11 -0.73", "O -3.33 2.88 -1.87", "O -3.50 0.26 -2.95", "O -2.03 5.16 -1.23", "Hf 3.33 -1.83 -3.46", "Hf -2.41 -1.59 -3.17", "Hf 0.75 3.39 -3.16", "Hf -2.28 1.85 -3.47", "O 0.48 0.58 -6.35"]}, "run_times": ["the ground state of a slab in VASP, in PBEsol and then r²SCAN and then HSE06, with its answer to a field (135 atoms): 3,802 s on 16 vCPUs (AMD EPYC).", "a core hole of a slab in VASP, in PBEsol and then r²SCAN and then HSE06, 4 runs (135 atoms): 2,094 to 3,031 s each on 16 vCPUs (AMD EPYC, Intel Xeon)."]}